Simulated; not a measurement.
{"material": "amorphous SiO₂/largely crystalline HfO₂ with an oxide layer of 50% Mg and 50% Nb", "family": "dipole layers between amorphous silica and largely crystalline hafnia", "design": {"dopant": "Nb", "codopant": "Mg", "share": 50}, "added_cations_1e14_per_cm2": {"Mg": 3.63, "Nb": 3.63}, "method": "Learned potentials made this structure. NEP89 quenched the two films, and PET-MAD relaxed them, and then, with every mass set to 25 u, melted the middle of the stack at 5000 K, held it at 3200 K for 4.5 ps, cooled it to 1400 K in 9 ps and then to 100 K, and relaxed it. r²SCAN at 500 eV (PAW, Γ point, dipole correction) then relaxed it for up to 12 steps, towards 0.12 eV/Å. Atoms tagged 0 stayed where the potentials put them, and those tagged 2 moved as one body. The undoped stacks' and crystalline oxides' values were calculated beforehand in the DFT code, with the same PAW files. A threshold shift is the vacuum step of a blank, which is the same stack with a layer of HfO₂, less this stack's.", "check_against_measurements": "This method missed its check: for six elements, differences between mean shifts were 0.32 V off, where 0.25 was allowed and predicting no change gives 0.44. That supports a large change's direction, and not its size. The other quantities are unchecked. No measured shift was compared for Nb.", "limits": "There is no silicon channel, gate metal or fixed charge, and the layer was put at the interface by hand. The potentials have no explicit long-range electrostatics. PET-MAD's energies favour large dipoles more than r²SCAN's do, so it probably exaggerates differences between layers. The slab's free faces can set its gap. The melt's height is fixed by an assumed volume for each oxide, which the added thickness mostly repeats.", "note": "This is one small glass. Its step scatters from glass to glass by 0.6 to 1.2 V, depending on the layer, so only the mean of many is a prediction. A state's shares are as the DFT code divides it among the atoms, and another division would give other shares.", "zero_of_the_shifts": "The blank only adds HfO₂ to HfO₂, which should shift nothing, yet its vacuum step lies 0.26 ± 0.05 V from that of the stack with no layer, for an unknown cause. So the zero of these shifts is unsure by about that much, and those from the blank were mostly more negative than the measured ones. This layer's mean shift is negative from the blank and positive from the stack with no layer, so the calculation doesn't show which way it moves a threshold.", "threshold_shift_of_all_cells_V": {"mean": -0.062, "standard_error": 0.082, "cells": 128, "mean_from_the_stack_with_no_layer": 0.203}, "r2SCAN": {"vacuum_step_hafnia_less_silica_eV": -0.703, "slab_gap_eV": 3.276, "highest_filled_state_shares": {"Si": 0.0, "O": 0.95, "Hf": 0.05, "Mg": 0.0, "Nb": 0.0}, "lowest_empty_state_shares": {"Si": 0.01, "O": 0.31, "Hf": 0.04, "Mg": 0.0, "Nb": 0.64}, "threshold_shift_V": -0.825, "largest_force_left_eV_per_angstrom": 0.05, "dopants": {"Mg": {"effective_coordination_number": 4.56, "oxygen_bond_angstrom": 2.015, "share_of_its_oxygens_on_Si": 0.47, "share_of_its_oxygens_on_Hf": 0.67}, "Nb": {"effective_coordination_number": 4.59, "oxygen_bond_angstrom": 1.923, "share_of_its_oxygens_on_Si": 0.18, "share_of_its_oxygens_on_Hf": 0.76}}, "Si_O_Si_bridges": 42, "oxygens_on_one_Si": 12, "O_O_bonds": 0}, "structure_from_the_learned_potentials": {"cell_angstrom": [10.5, 10.5, 29.0], "elements": "Si O O O O O O O O O Si O Si O O Si Si Si O O O O Si O O O O O Si O O Si O O O Si Si O O O O O O O O Si O Si O O Si Si Si O Si Si Si Si O O Si O O Si O O O Si O O Si O O O Hf Hf Hf O O Hf Hf O O O O Hf O O O Hf O O Hf O O O Hf O O Hf Hf Hf O Hf O O O O Hf O Hf O O O Hf Hf O O O O Hf O Hf O Hf O O O O Hf O O O O O O O Hf O O O O Hf Hf O O O Mg Nb O O O Nb Nb O O Nb Mg Mg O O O O Mg O O", "tags": "1011111110001011000010010010010011111100010010001011111110001100110001112112111111112222111212121212212112212222211121222121221212221121112112221111111111111111111111", "positions_angstrom": [[8.201, 4.138, 12.577], [1.604, 3.578, 8.681], [9.186, 1.475, 9.796], [3.296, 3.735, 10.794], [7.759, 5.681, 12.247], [7.923, 9.69, 9.843], [7.349, 0.127, 12.221], [4.595, 5.043, 12.755], [5.337, 10.29, 10.67], [5.848, 6.997, 9.044], [1.526, 3.075, 7.148], [8.261, 9.441, 5.416], [9.872, 2.256, 11.043], [1.726, 1.472, 7.082], [9.289, 7.884, 11.866], [0.364, 8.27, 11.862], [8.939, 3.014, 6.063], [4.393, 4.19, 7.09], [9.164, 0.213, 7.54], [5.529, 4.785, 6.031], [3.323, 1.54, 9.645], [5.599, 0.946, 6.245], [9.341, 0.075, 5.922], [9.974, 10.458, 14.582], [7.541, 5.536, 7.601], [2.897, 3.779, 6.484], [9.778, 0.596, 17.595], [0.413, 10.182, 5.66], [8.28, 0.438, 8.86], [0.86, 7.558, 13.218], [4.138, 5.215, 8.322], [7.196, 8.347, 6.049], [3.117, 7.582, 8.62], [6.75, 8.1, 11.518], [0.547, 9.862, 12.183], [0.323, 0.53, 13.278], [2.029, 8.634, 9.247], [7.011, 3.062, 12.757], [1.435, 9.415, 7.9], [3.192, 10.084, 6.012], [8.231, 4.339, 5.359], [9.817, 1.579, 12.53], [5.116, 2.912, 7.785], [6.744, 0.899, 8.575], [8.286, 6.67, 9.843], [7.1, 5.345, 6.041], [7.702, 2.66, 7.086], [7.386, 6.855, 8.545], [2.853, 9.632, 10.217], [7.171, 6.848, 5.361], [2.316, 2.784, 9.947], [4.268, 6.568, 9.17], [9.865, 3.953, 15.365], [9.156, 3.686, 11.304], [4.056, 0.077, 9.724], [8.005, 7.047, 11.402], [6.81, 9.669, 11.054], [1.708, 10.411, 6.644], [7.702, 8.119, 7.578], [9.097, 1.572, 5.271], [4.245, 4.876, 14.312], [5.612, 4.644, 15.162], [4.488, 10.1, 8.241], [6.295, 1.896, 7.383], [0.953, 8.008, 10.326], [1.679, 1.267, 13.769], [5.653, 8.899, 6.066], [4.717, 10.113, 6.632], [10.487, 3.394, 6.574], [1.019, 2.41, 10.885], [3.378, 5.095, 11.675], [3.792, 6.309, 10.7], [4.705, 6.063, 23.729], [1.144, 5.955, 20.116], [5.184, 7.827, 19.467], [6.143, 9.566, 22.202], [2.778, 7.813, 16.469], [1.149, 9.699, 20.111], [1.163, 4.1, 17.946], [10.454, 2.416, 18.25], [2.052, 7.894, 19.564], [4.567, 9.251, 15.948], [6.398, 2.487, 20.094], [3.848, 4.409, 17.388], [2.263, 6.065, 23.678], [0.893, 2.565, 22.197], [9.955, 9.565, 23.729], [5.029, 0.816, 21.911], [1.792, 1.579, 17.754], [2.588, 3.162, 16.498], [7.233, 0.17, 17.472], [10.278, 7.815, 21.914], [7.468, 0.62, 19.525], [5.03, 7.814, 21.916], [3.69, 9.125, 19.555], [10.279, 4.316, 21.913], [6.607, 1.271, 13.593], [2.263, 2.566, 23.67], [4.586, 7.155, 17.558], [8.809, 4.314, 23.306], [6.146, 2.565, 22.207], [7.486, 4.202, 19.604], [9.955, 6.064, 23.729], [0.145, 5.994, 17.752], [3.813, 6.356, 19.966], [5.029, 4.314, 21.915], [2.304, 0.813, 21.715], [3.409, 2.784, 19.656], [0.894, 6.066, 22.203], [2.263, 9.569, 23.676], [3.557, 4.313, 23.303], [7.514, 2.568, 23.685], [7.557, 4.31, 21.722], [0.999, 4.089, 15.05], [2.738, 4.747, 19.504], [8.372, 7.585, 19.709], [7.556, 0.82, 21.722], [9.429, 5.043, 16.453], [7.556, 7.815, 21.721], [4.704, 9.564, 23.726], [3.557, 0.813, 23.3], [0.862, 2.201, 20.055], [6.143, 6.064, 22.205], [3.376, 3.526, 14.575], [3.558, 7.813, 23.304], [7.514, 9.568, 23.676], [6.182, 9.628, 20.116], [2.307, 4.316, 21.716], [8.801, 9.628, 19.736], [8.808, 7.814, 23.305], [9.957, 2.564, 23.726], [10.278, 0.814, 21.911], [6.546, 6.215, 20.129], [8.657, 2.578, 19.104], [4.704, 2.562, 23.729], [9.86, 2.496, 16.129], [6.588, 4.704, 17.856], [2.518, 1.057, 19.609], [7.514, 6.066, 23.678], [2.026, 5.029, 12.56], [8.98, 5.585, 19.189], [2.306, 7.814, 21.72], [0.894, 9.565, 22.201], [8.809, 0.814, 23.305], [4.709, 0.657, 13.646], [2.176, 6.451, 17.99], [3.466, 6.156, 15.018], [1.813, 3.181, 13.342], [8.66, 0.646, 15.999], [7.01, 7.992, 18.285], [7.1, 10.083, 14.957], [0.866, 6.977, 15.928], [5.47, 5.597, 16.778], [3.581, 0.039, 15.022], [6.566, 7.038, 15.842], [9.134, 4.157, 13.936], [6.997, 8.761, 16.382], [10.459, 9.591, 18.528], [0.179, 8.557, 14.939], [7.634, 1.955, 15.211], [2.139, 9.268, 15.034], [3.655, 1.464, 16.16], [8.846, 8.836, 16.268], [1.498, 6.019, 14.209], [1.838, 8.984, 17.728], [10.212, 7.701, 18.735]]}, "structure_after_r2SCAN": {"cell_angstrom": [10.5, 10.5, 29.0], "elements": "Si O O O O O O O O O Si O Si O O Si Si Si O O O O Si O O O O O Si O O Si O O O Si Si O O O O O O O O Si O Si O O Si Si Si O Si Si Si Si O O Si O O Si O O O Si O O Si O O O Hf Hf Hf O O Hf Hf O O O O Hf O O O Hf O O Hf O O O Hf O O Hf Hf Hf O Hf O O O O Hf O Hf O O O Hf Hf O O O O Hf O Hf O Hf O O O O Hf O O O O O O O Hf O O O O Hf Hf O O O Mg Nb O O O Nb Nb O O Nb Mg Mg O O O O Mg O O", "tags": "1011111110001011000010010010010011111100010010001011111110001100110001112112111111112222111212121212212112212222211121222121221212221121112112221111111111111111111111", "positions_angstrom": [[8.373, 4.207, 12.544], [1.604, 3.578, 8.681], [9.183, 1.485, 9.785], [3.339, 3.743, 10.736], [7.903, 5.743, 12.258], [7.934, 9.664, 9.8], [7.443, 0.2, 12.114], [4.739, 5.064, 12.581], [5.36, 10.265, 10.666], [5.848, 6.997, 9.044], [1.526, 3.075, 7.148], [8.261, 9.441, 5.416], [9.92, 2.269, 11.002], [1.726, 1.472, 7.082], [9.344, 7.983, 11.812], [0.427, 8.317, 11.802], [8.939, 3.014, 6.063], [4.393, 4.19, 7.09], [9.164, 0.213, 7.54], [5.529, 4.785, 6.031], [3.357, 1.53, 9.634], [5.599, 0.946, 6.245], [9.341, 0.075, 5.922], [10.211, 10.547, 14.534], [7.541, 5.536, 7.601], [2.897, 3.779, 6.484], [9.985, 0.748, 17.555], [0.413, 10.182, 5.66], [8.28, 0.438, 8.86], [0.943, 7.594, 13.135], [4.138, 5.215, 8.322], [7.196, 8.347, 6.049], [3.144, 7.61, 8.539], [6.8, 8.127, 11.545], [0.654, 9.908, 12.098], [0.482, 0.596, 13.182], [2.06, 8.634, 9.216], [7.188, 3.135, 12.739], [1.435, 9.415, 7.9], [3.192, 10.084, 6.012], [8.231, 4.339, 5.359], [9.884, 1.602, 12.496], [5.116, 2.912, 7.785], [6.744, 0.899, 8.575], [8.298, 6.691, 9.836], [7.1, 5.345, 6.041], [7.702, 2.66, 7.086], [7.386, 6.855, 8.545], [2.886, 9.609, 10.206], [7.171, 6.848, 5.361], [2.35, 2.774, 9.92], [4.271, 6.594, 9.119], [10.126, 4.028, 15.268], [9.272, 3.734, 11.242], [4.083, 0.069, 9.728], [8.074, 7.105, 11.397], [6.848, 9.682, 11.035], [1.708, 10.411, 6.644], [7.702, 8.119, 7.578], [9.097, 1.572, 5.271], [4.469, 4.976, 14.163], [5.868, 4.792, 14.959], [4.488, 10.1, 8.241], [6.295, 1.896, 7.383], [0.983, 7.997, 10.27], [1.859, 1.33, 13.608], [5.653, 8.899, 6.066], [4.717, 10.113, 6.632], [10.487, 3.394, 6.574], [1.06, 2.359, 10.823], [3.454, 5.118, 11.586], [3.764, 6.37, 10.636], [5.063, 6.205, 23.544], [1.485, 6.08, 19.929], [5.528, 7.969, 19.281], [6.501, 9.708, 22.018], [3.082, 7.896, 16.285], [1.495, 9.856, 19.916], [1.521, 4.216, 17.802], [10.765, 2.567, 18.123], [2.389, 8.031, 19.379], [4.788, 9.337, 15.757], [6.729, 2.624, 19.916], [4.197, 4.562, 17.207], [2.621, 6.207, 23.493], [1.251, 2.707, 22.012], [10.313, 9.707, 23.544], [5.387, 0.958, 21.726], [2.021, 1.632, 17.589], [2.934, 3.252, 16.419], [7.514, 0.233, 17.313], [10.636, 7.957, 21.73], [7.849, 0.749, 19.349], [5.388, 7.956, 21.731], [4.028, 9.253, 19.329], [10.637, 4.458, 21.728], [6.808, 1.333, 13.545], [2.621, 2.707, 23.486], [4.932, 7.276, 17.358], [9.167, 4.455, 23.121], [6.504, 2.707, 22.023], [7.804, 4.34, 19.432], [10.313, 6.206, 23.544], [0.472, 6.098, 17.638], [4.162, 6.499, 19.787], [5.387, 4.456, 21.73], [2.662, 0.954, 21.531], [3.724, 2.898, 19.348], [1.252, 6.208, 22.018], [2.621, 9.71, 23.491], [3.915, 4.454, 23.118], [7.872, 2.71, 23.5], [7.915, 4.452, 21.537], [1.253, 4.152, 14.967], [3.093, 4.892, 19.327], [8.717, 7.712, 19.551], [7.914, 0.962, 21.537], [9.723, 5.089, 16.395], [7.914, 7.956, 21.536], [5.062, 9.706, 23.542], [3.915, 0.955, 23.116], [1.202, 2.348, 19.891], [6.501, 6.206, 22.02], [3.636, 3.612, 14.485], [3.916, 7.955, 23.12], [7.872, 9.71, 23.491], [6.536, 9.759, 19.93], [2.665, 4.458, 21.532], [9.143, 9.736, 19.591], [9.166, 7.956, 23.12], [10.315, 2.705, 23.541], [10.636, 0.956, 21.726], [6.885, 6.35, 19.95], [8.98, 2.718, 18.979], [5.062, 2.704, 23.545], [10.109, 2.556, 15.99], [6.954, 4.814, 17.648], [2.834, 1.163, 19.414], [7.872, 6.208, 23.493], [2.141, 5.061, 12.508], [9.323, 5.702, 19.054], [2.664, 7.956, 21.536], [1.252, 9.707, 22.016], [9.167, 0.956, 23.121], [4.91, 0.752, 13.526], [2.522, 6.573, 17.83], [3.68, 6.264, 14.822], [2.038, 3.238, 13.314], [8.912, 0.802, 15.918], [7.352, 8.084, 18.108], [7.409, 10.162, 14.811], [1.131, 7.051, 15.821], [5.813, 5.714, 16.601], [3.778, 0.117, 14.886], [6.884, 7.133, 15.622], [9.372, 4.236, 13.854], [7.349, 8.823, 16.214], [10.793, 9.714, 18.343], [0.4, 8.628, 14.871], [7.811, 2.071, 15.188], [2.364, 9.321, 14.848], [3.927, 1.535, 16.048], [9.182, 8.88, 16.155], [1.671, 6.092, 14.118], [2.148, 9.091, 17.535], [10.56, 7.826, 18.588]]}, "run_times": ["melt and quench of 2 cells with the learned potential PET-MAD, 64 runs (166 atoms): 3,460 to 5,289 s each on 4 vCPUs (AMD EPYC).", "r²SCAN relaxation, 128 runs (166 atoms): 103 to 1,461 s each on 16 vCPUs (AMD EPYC, Intel Xeon).", "HSE06 single point, 4 runs (166 atoms): 423 to 511 s each on 16 vCPUs (AMD EPYC)."]}